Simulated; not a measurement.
{"formula": "Rb2PbZnO4", "space_group": "I-4", "property": "effective masses", "method": {"name": "r²SCAN without spin–orbit coupling or phonons, as the bare bands' conductivity masses, averaged over each edge's carriers at 300 K", "program": "The DFT code and BoltzTraP2 26.3.1"}, "notes": ["A carrier's mass is the harmonic mean over directions.", "The distance to the next band is the least at one k-point, among the states within 0.1 eV of the edge.", "Spin–orbit coupling on its heavy atoms can change the masses markedly.", "The remaining notes are on the crystal's structure and ground state.", "The gap of an oxide of Zn, Cd, In or tetravalent Sn in r²SCAN is often half the real one."], "caution": "Some of these results are doubtful; see the notes after them.", "values": {"electron_mass_mₑ": 0.43, "electron_masses_by_direction_mₑ": {"in the ab plane": 0.46, "along c": 0.38}, "electron_density_of_states_mass_mₑ": 0.42, "effective_density_of_conduction_states_at_300_K_per_cm3": 6.7e+18, "conduction_bottom_at": "Γ", "distance_to_the_next_conduction_band_eV": 4.45, "hole_mass_mₑ": 1.6, "hole_masses_by_direction_mₑ": {"in the ab plane": 2.4, "along c": 0.92}, "hole_density_of_states_mass_mₑ": 1.6, "effective_density_of_valence_states_at_300_K_per_cm3": 5e+19, "valence_top_at": "Γ", "distance_to_the_next_valence_band_eV": 0.43}, "structure": {"cell": {"a": 6.149, "c": 7.781}, "sites": [["Rb", "2a", 0, 0, 0], ["Rb", "2c", 0, 0.5, 0.25], ["Pb", "2b", 0, 0, 0.5], ["Zn", "2d", 0, 0.5, 0.75], ["O", "8g", 0.1429, 0.2543, 0.6355]], "relaxed_in": "r²SCAN", "starting_structure": "a calculated one from the Alexandria database"}, "ground_state": {"method": "r²SCAN", "program": "dft", "energy_above_hull_meV_per_atom": 30, "magnetic_order": "none"}, "notes_on_the_results": {"notes": ["The gap of these bands, 1.25 eV, is well under HSE06's with spin–orbit coupling, 2.29, so their edges may be other states than the real ones, or have other shapes."], "on_the_method": {"known_error": "These bands' gap is far from HSE06's, which our tests don't cover, and a light band's mass can then be off by a factor of two or more."}}, "run_times": {"this_property": ["r²SCAN single point with band energies, 4 runs (8 atoms, 4×4×4 k-mesh): from 5 s (bands at 30 k-points) to 19 s (bands at 102 k-points) on 4 vCPUs, summing to 43 s.", "r²SCAN single point with band energies, 2 runs (8 atoms, 4×4×4 k-mesh, bands at 320 k-points): 5 to 9 s each on 16 vCPUs (AMD EPYC).", "BoltzTraP2, band interpolation and Boltzmann transport (8 atoms, 2 bands, 227 irreducible k-points): 10 s on 4 vCPUs (Intel Xeon).", "Together these used 7.3 vCPU-minutes."]}}